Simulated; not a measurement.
{"material": "A free film of tetragonal (P4₂/nmc) HfO2 with (110) faces, 6 layers of cations thick, in a 2×1 cell, at its crystal's own lattice, bare", "series": ["A free film of tetragonal (P4₂/nmc) HfO2 with (110) faces, 6 layers of cations thick, at its crystal's own lattice, bare. What changes is the cell, in which a larger one allows more reconstructions.", "A free film of a compound in the phase tetragonal (P4₂/nmc) with (110) faces, 6 layers of cations thick, in a 2×1 cell, at its crystal's own lattice, bare. What changes is the compound."], "method": "Plane-wave PAW DFT in VASP 6.6.1, with static nuclei and a 600 eV cutoff, on a neutral periodic film of Hf24O48 with 14 Å of vacuum and a dipole correction. It was cut from the crystal's r²SCAN+rVV10 structure (indexed on a cell of 3.565, 3.565 and 5.157 Å at 90.0°, 90.0° and 90.0°), with a face of 10.084 × 5.157 Å at 90.0°. Energies are on a 1×2 k-mesh that is shifted off Γ. Levels are on a 1×2 one with Γ, which can miss a band's edge, and so are HSE06's energies, as differences from r²SCAN+rVV10's. One-shot HSE06 is HSE06's energy and levels on r²SCAN+rVV10's orbitals, without self-consistency. There is no vibrational energy, substrate or electrode. The learned potential PET-MAD, with an electrostatic term of ours, relaxed 746 arrangements of a face on 2 cuts of the crystal, with the inside held, and then 93 whole films. It also relaxed 2 starts made from the forms that like films take at another thickness or strain, in a smaller cell or in a like compound. With steps from PET-MAD, r²SCAN+rVV10 relaxed 5 structures, and this is the lowest that keeps the phase. The others ended +0.08, -1.33, -4.19 and -5.07 eV from it. One that only DFT keeps may have little or no barrier against leaving its phase. No larger cell was searched, and no other phase unless this film or a like one fell into it. It was held to the symmetry that it was cut with. The other functionals' values are single points on that structure and on its crystal's. By our own marks, a film keeps its phase if at most a twentieth of its middle layers' bonds break, as few are new, and as vectors they lie within 0.3 Å of the crystal's on average, and keep 40% of the differences between their lengths. A bond that moves by over 1.2 Å counts as broken.", "known_errors": ["r²SCAN+rVV10's bare surface energies, as means over Wulff shapes, against 17 measured on oxides, nearly all by calorimetry on powders: 28% off on average (our mark is 25%), and 7 are too large in size; the changes between them are 79% off (mark 50%), and 37 of 49 go the right way. This missed our marks. The measurements disagree too: monoclinic ZrO2 has 3.45 J/m² by its heat of solution (Radha et al., 2009), and 1.93 by that of adsorbing water (Drazin and Castro, 2015).", "r²SCAN+rVV10's shifts of the outer atoms, against 18 from diffraction on TiO2, Al2O3, MgO and ZnO: 64% off on average (our mark is 40%), and 12 are too large in size; 16 of 18 have the right sign. This missed our marks.", "The crystals' ionisation energies in HSE06, one-shot or self-consistent, against 9 from photoemission on oxides and GaN: 7% off on average (our mark is 10%), and 3 are too large in size; the changes between them are 71% off (mark 50%), and 24 of 27 go the right way. This missed our marks.", "A search with twice the effort, from another seed, found a lower form, by over 0.02 J/m², in 0 of 40 bare films that keep their phase. The largest gain was 0.00 J/m², or 0% of their mean surface energy.", "The records give the forms so found, but a film with no such start may have missed as much.", "In PBEsol, Quantum ESPRESSO's energies for each area differ from VASP's by 1.1% on average, in 82 of our bare films.", "On average over the 348 of our bare HfO2 films that had both, one-shot HSE06 differs from self-consistent HSE06 by 0.3% in the energy for each area, +0.05 eV (+0.6%) in the ionisation energy and +0.13 eV (+2.5%) in the gap.", "Another code, our DFT code, with its own PAW files, puts the polar, antipolar and tetragonal crystals' r²SCAN+rVV10 energies over the monoclinic's within 2.1 meV per cation of VASP's, and within 3.5%."], "thickness_at_the_crystal's_density_nm": 1.51, "r²SCAN+rVV10_phase": "Of the 96 bonds that its middle has as cut, it has broken 0, and it has made 0 new. As vectors they lie 0.15 Å from the crystal's, and have 96% of the differences between their lengths. The coordination there is 6.6. So it keeps its phase, but only while its symmetry is held. Without its symmetry, the lowest film that was found lies 5.07 eV a cell (211 meV per cation) lower in r²SCAN+rVV10, at the same lattice. Of the 96 bonds that that one's middle has as cut, it has broken 12, and it has made 0 new. As vectors they lie 0.68 Å from the crystal's, and have 41% of the differences between their lengths. The coordination there is 6.7. So it has left its phase, as it was cut. Of the compound's crystals that we calculated, each turned and strained to fit, the nearest to its middle is monoclinic (P2₁/c), with the atoms a root-mean-square 0.18 Å off, and the next is non-polar orthorhombic (Pbcn), at 0.34 Å. That is no close fit.", "energies": {"about": "The film's energy over that of its crystal, for the area of its two faces, so it's their mean.", "surface_energy_J_per_m2": {"r²SCAN+rVV10": 2.286, "r²SCAN": 2.0, "PBEsol": 1.924, "LDA": 2.255, "one-shot HSE06": 1.865, "HSE06": 1.862, "spread_as_percent_of_the_main_value": 19}, "the_compound's_usual_phase": "monoclinic (P2₁/c)", "the_film's_energy_over_that_phase's_crystal_meV_per_cation": {"r²SCAN+rVV10": 746.0, "r²SCAN": 688.4, "PBEsol": 655.2, "LDA": 724.5, "one-shot HSE06": 660.0, "HSE06": 658.3}, "its_own_crystal's_part_of_that_meV_per_cation": {"r²SCAN+rVV10": 127.8, "r²SCAN": 147.5, "PBEsol": 134.8, "LDA": 114.6, "one-shot HSE06": 155.5, "HSE06": 154.7}}, "r²SCAN+rVV10_stress": {"about": "The film's stress beyond its crystal's, as the mean of its two faces. It's positive where a face would shrink, and x is along the cell's first axis.", "surface_stress_N_per_m": {"xx": 4.39, "yy": 6.74, "xy": 0.02}}, "levels_eV": {"the_top's_vacuum_over_the_bottom's": {"r²SCAN+rVV10": 0.0, "r²SCAN": 0.0, "PBEsol": 0.0, "LDA": 0.0, "HSE06": 0.0}, "about_the_edges": "Against the vacuum beside each face. The film's own edges are its last filled and first empty levels, wherever in the film they lie. The crystal's edges are those of the bulk, placed by the mean potential at the middle layers' cations, so they leave out surface states and confinement.", "the_film's_own_edges": {"r²SCAN+rVV10": {"top": {"ionisation_energy": 7.5, "electron_affinity": 3.59}, "bottom": {"ionisation_energy": 7.5, "electron_affinity": 3.59}, "gap": 3.91}, "one-shot HSE06": {"top": {"ionisation_energy": 8.28, "electron_affinity": 3.1}, "bottom": {"ionisation_energy": 8.28, "electron_affinity": 3.1}, "gap": 5.18}, "HSE06": {"top": {"ionisation_energy": 8.23, "electron_affinity": 3.17}, "bottom": {"ionisation_energy": 8.23, "electron_affinity": 3.17}, "gap": 5.06}}, "the_crystal's_edges": {"r²SCAN+rVV10": {"top": {"ionisation_energy": 8.3, "electron_affinity": 3.14}, "bottom": {"ionisation_energy": 8.3, "electron_affinity": 3.14}, "gap": 5.17}, "one-shot HSE06": {"top": {"ionisation_energy": 9.02, "electron_affinity": 2.67}, "bottom": {"ionisation_energy": 9.02, "electron_affinity": 2.67}, "gap": 6.34}, "HSE06": {"top": {"ionisation_energy": 9.04, "electron_affinity": 2.8}, "bottom": {"ionisation_energy": 9.04, "electron_affinity": 2.8}, "gap": 6.24}}}, "r²SCAN+rVV10_structure": {"about": "Coordinations are Hoppe's effective ones, with their weighted bond lengths. An anion's charge is Bader's, with its hydrogens'. A face's anions are those down to 1.2 Å under its outer layer of cations.", "space_group_within_0.05_A": "P222_1", "its_cut_leaves_two_like_faces": true, "the_crystal": {"coordination": 6.8, "bond_A": 2.143, "bader_charge_e": 2.67, "anions": ["16 O on 4 cations at 2.21 Å, -1.34 e"]}, "layers_of_cations_from_the_top": {"coordination": [4.9, 6.3, 6.6, 6.6, 6.3, 4.9], "bond_A": [2.072, 2.138, 2.141, 2.141, 2.138, 2.072], "bader_charge_e": [2.59, 2.67, 2.66, 2.66, 2.67, 2.6]}, "spacings_between_them_A": [2.582, 2.551, 2.538, 2.551, 2.582], "their_changes_from_the_crystal's_percent": [2.4, 1.2, 0.7, 1.2, 2.4], "each_face's_anions_and_any_foreign_ones_inside": {"top": ["4 O on 2 cations at 2.03 Å, -1.27 e", "4 O on 4 cations at 2.24 Å, -1.33 e"], "bottom": ["4 O on 2 cations at 2.03 Å, -1.27 e", "4 O on 4 cations at 2.24 Å, -1.33 e"]}, "cell_A": [[10.084, 0.0, 0.0], [0.0, 5.157, 0.0], [0.0, 0.0, 28.7]], "fractional_positions": {"O": "0.3755 0.7455 0.7558; 0.1245 0.2545 0.7558; 0.8755 0.7455 0.7558; 0.6245 0.2545 0.7558; 0.1247 0.7673 0.6897; 0.3753 0.2327 0.6897; 0.6247 0.7673 0.6897; 0.8753 0.2327 0.6897; 0.1316 0.2729 0.6676; 0.3684 0.7271 0.6676; 0.6316 0.2729 0.6676; 0.8684 0.7271 0.6676; 0.3706 0.2887 0.5948; 0.1294 0.7113 0.5948; 0.8706 0.2887 0.5948; 0.6294 0.7113 0.5948; 0.3718 0.7992 0.5828; 0.1282 0.2008 0.5828; 0.8718 0.7992 0.5828; 0.6282 0.2008 0.5828; 0.1250 0.3107 0.5000; 0.1250 0.7944 0.5000; 0.3750 0.2056 0.5000; 0.3750 0.6893 0.5000; 0.6250 0.3107 0.5000; 0.6250 0.7944 0.5000; 0.8750 0.2056 0.5000; 0.8750 0.6893 0.5000; 0.3782 0.7992 0.4172; 0.1218 0.2008 0.4172; 0.8782 0.7992 0.4172; 0.6218 0.2008 0.4172; 0.3794 0.2887 0.4052; 0.1206 0.7113 0.4052; 0.8794 0.2887 0.4052; 0.6206 0.7113 0.4052; 0.1184 0.2729 0.3324; 0.3816 0.7271 0.3324; 0.6184 0.2729 0.3324; 0.8816 0.7271 0.3324; 0.1253 0.7673 0.3103; 0.3747 0.2327 0.3103; 0.6253 0.7673 0.3103; 0.8747 0.2327 0.3103; 0.8745 0.7455 0.2442; 0.1255 0.2545 0.2442; 0.3745 0.7455 0.2442; 0.6255 0.2545 0.2442", "Hf": "0.0000 0.0000 0.7251; 0.5000 0.0000 0.7251; 0.2500 0.5000 0.7210; 0.7500 0.5000 0.7210; 0.0000 0.5000 0.6339; 0.5000 0.5000 0.6339; 0.2500 0.0000 0.6323; 0.7500 0.0000 0.6323; 0.2500 0.5000 0.5463; 0.7500 0.5000 0.5463; 0.0000 0.0000 0.5421; 0.5000 0.0000 0.5421; 0.2500 0.0000 0.4579; 0.7500 0.0000 0.4579; 0.0000 0.5000 0.4537; 0.5000 0.5000 0.4537; 0.0000 0.0000 0.3677; 0.5000 0.0000 0.3677; 0.2500 0.5000 0.3661; 0.7500 0.5000 0.3661; 0.0000 0.5000 0.2790; 0.5000 0.5000 0.2790; 0.2500 0.0000 0.2749; 0.7500 0.0000 0.2749"}}, "run_times": ["a crystal's r²SCAN+rVV10 relaxation in VASP, with steps from PET-MAD, 6 runs (12 atoms): 264 to 519 s each on 8 vCPUs (AMD EPYC).", "a search of the faces with the learned potential PET-MAD, 5 runs (36 to 72 atoms): 266 to 1,260 s each on 16 vCPUs (AMD EPYC, Intel Xeon).", "a film's r²SCAN+rVV10 relaxation in VASP, with steps from PET-MAD, 22 runs (36 to 72 atoms): 452 to 2,285 s each on 16 vCPUs (AMD EPYC, Intel Xeon).", "relaxations with the learned potential PET-MAD, 5 runs (36 to 72 atoms): 87 to 121 s each on 8 vCPUs (AMD EPYC, Intel Xeon).", "a film's single points in VASP, in r²SCAN+rVV10, r²SCAN, PBEsol and the LDA, with Bader's charges by critic2 (72 atoms): 1,724 s on 16 vCPUs (Intel Xeon).", "a film's one-shot HSE06 single point in VASP, after one in r²SCAN+rVV10 (72 atoms): 886 s on 16 vCPUs (AMD EPYC).", "a film's HSE06 single point in VASP, after one in r²SCAN+rVV10 (72 atoms): 3,255 s on 32 vCPUs (AMD EPYC).", "a crystal's single points in VASP, in r²SCAN+rVV10, r²SCAN, PBEsol and the LDA, with Bader's charges by critic2, 2 runs (12 to 24 atoms): 288 to 349 s each on 8 vCPUs (AMD EPYC).", "a crystal's one-shot HSE06 single point in VASP, after one in r²SCAN+rVV10, 3 runs (12 to 24 atoms): 135 to 177 s each on 8 vCPUs (AMD EPYC, Intel Xeon).", "a crystal's HSE06 single point in VASP, after one in r²SCAN+rVV10, 3 runs (12 to 24 atoms): 583 to 947 s each on 32 vCPUs (AMD EPYC).", "a crystal's r²SCAN+rVV10 relaxation in VASP, with steps from PET-MAD, 3 runs (12 to 24 atoms): 415 to 482 s each on 16 vCPUs (AMD EPYC).", "a crystal's single points in VASP, in r²SCAN+rVV10, r²SCAN, PBEsol and the LDA, with Bader's charges by critic2 (12 atoms): 176 s on 16 vCPUs (AMD EPYC)."]}